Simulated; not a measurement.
{"formula": "Cu2PdO4", "space_group": "P-1", "property": "band gap", "method": {"name": "HSE06, without phonons or spin–orbit coupling", "program": "dft", "known_error": "In our tests on nine magnetic oxides of copper, HSE06's gap was always wider than the measured one, by 1.4 eV on average."}, "notes": ["HSE06's band edges were sought on its k-mesh, at points where the ground state's bands lie at or near their edges, and where its own levels pointed to a narrower gap. So a place that symmetry doesn't fix is usually taken from those bands, and is only rough.", "Coordinates of k are in the reciprocal axes of the conventional cell.", "The remaining notes are on the crystal's structure and ground state.", "r²SCAN binds monovalent Cu in oxides too weakly against divalent Cu and the metal, by about 0.1 eV for each Cu atom in our test against measurement. So it makes Cu₂O unstable against CuO and Cu, though the real one is stable.", "r²SCAN can choose the wrong magnetic order, or give one to a crystal that really has none."], "caution": "The crystal's structure or ground state is in some doubt; see the notes after the results.", "structure": {"cell": {"a": 3.11, "b": 4.99, "c": 5.246, "alpha": 66.26, "beta": 80.75, "gamma": 85.03}, "sites": [["Cu", "2i", 0.3253, 0.3035, 0.4316], ["Pd", "1a", 0, 0, 0], ["O", "2i", 0.1136, 0.4235, 0.7422], ["O", "2i", 0.4296, 0.037, 0.2446]], "relaxed_in": "r²SCAN", "starting_structure": "a calculated one from the Alexandria database"}, "values": {"band_gap_eV": 1.18, "gap_type": "indirect", "valence_top_at": "zone-boundary point k = (0, 0, 0.5)", "conduction_bottom_at": "near k = (0.32, 0.22, 0.58)", "least_direct_gap_eV": 1.56, "least_direct_gap_at": "near k = (0.32, 0.29, 0.64)", "sizes_of_the_largest_moments_within_atomic_spheres_μB": {"Cu": 0.7}}, "ground_state": {"method": "r²SCAN", "program": "dft", "energy_above_hull_meV_per_atom": 81, "band_gap_eV": 0.13, "magnetic_order": "antiferromagnetic"}, "notes_on_the_results": {"notes": ["The remaining notes are on the crystal's structure and ground state.", "The crystal's relaxation began in space group C2/m with 7 atoms in the primitive cell, and didn't keep that symmetry.", "The pattern of the opposed spins is in doubt, since the order that was lowest in rougher runs seems to lack a change of structure by which the ground state gained.", "Against the structure on which the magnetic orders were first compared, the lowest one's relaxation strains the crystal by up to 11.2% and shifts atoms by up to 0.16 Å."]}, "run_times": {"this_property": ["HSE06 single point with band energies, 3 runs (7 atoms, 96 k-points, spin-polarised): from 26 s (bands at 15 k-points) to 37 s (bands at 9 k-points) on 16 vCPUs (AMD EPYC), summing to 94 s."]}}